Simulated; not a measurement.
{"series": "XPS lines: F on the dangling bonds in a stack of HfO₂/SiO₂ on Si(001)", "what_changes": "the site. The atom with the hole differs too, as each member says", "about": "These values are gathered from the members' own records, and the series may have further members that aren't given here. A pair of members is compared in the methods that have both. The methods disagree on it if two put it in opposite orders, each by more than any stated margin, and it's otherwise too close to tell if one is within that margin. Signs are counted likewise. A percentage is null where the mean size is within the margin. Agreement between methods doesn't show that they're right.", "quantities": [{"quantity": "the added atom's F 1s binding energy from the valence edge of Si, in eV, with the defect in charge 0", "methods_and_checks": ["XPS binding energies by ΔSCF in VASP 6.6.1, with plane waves to 420 eV and PAW potentials, in the screened hybrid HSE06, the meta-GGA r²SCAN and the GGA PBEsol, each self-consistent. A binding energy is the total energy with one core electron taken from one atom, less the ground state's, with the atoms held. The valence electrons relax about the hole. The hole is spherical and has no spin, and the other core electrons are frozen, so there are no multiplets, spin–orbit splittings, satellites or widths. The structures were relaxed beforehand in our DFT code's HSE06. The runs have the one k-point (¼, ¼, ¼). The electron leaves the cell, and the hole's periodic images are removed by this study's own solution of Komsa and Pasquarello's model, with the layers' calculated optical permittivities. That leaves a lone hole at its nearest interface, with the thick layer on each side going on for ever, and with any layer of under 8.5 Å between them as it is. No layer has free carriers. The defect has the lowest form that a search found near its site, from starts that were built by rule or proposed by learned potentials. It's named as it was built, and its bonds show what it became. Only a few of the added and near atoms have a hole. Most near ones were picked for a bond to an added atom or for the largest change of their potential in our DFT code, so they aren't typical. Each charge has the spin that a search for lower electronic states found in our DFT code, and keeps it with the hole. Of the charges that stayed at the defect, those given are up to three that HSE06 has lowest as the Fermi level crosses the gap of Si, with the one at its top, and the neutral one of a bare O vacancy. None under −4 was tried, and those over +4 only for some impurities and added protons. The defect's own images are removed by that model too, with static permittivities, and its cell is lined up with the clean stack at the far atoms. Each binding energy is calculated as a difference from the same line in a gas, and put on an absolute scale by the measured F 1s at 694.23 eV in HF (as given in Huang, J. Chem. Theory Comput., 20, 7990, 2024). A shift uses no measured value. The valence edge of Si is its bulk's, at the layer's middle in the clean stack, in each functional's own bands, and a crystal's includes spin–orbit coupling. Its distance from this cell's last filled level is our DFT code's, with r²SCAN's for PBEsol. A measurement from the Fermi level is higher by that level's height over the edge. Against measurements, this study's HSE06 values (r²SCAN's at metals) were off on average by 0.32 eV (28.4%) in 55 shifts of atoms at interfaces or defects (with the right sign in 50 of the 51 of 0.3 eV or more), 0.33 eV (12.1%) in 16 shifts between layers (with the right sign in 16 of the 16 of 0.3 eV or more) and 0.42 eV (42% of a typical shift of 1 eV) in 38 lines counted from another element's or from a metal's Fermi level. Our marks are 25% with nine right signs in ten for each of the first two groups, and 0.5 eV for the third. By those, the first misses. Without GeO₂'s values, whose miss led us to change Ge's PAW file, the first group was 0.29 eV (26.6%) off, and the first misses. 49 more measured values have no calculated one. A measured peak's assignment to a bonding is itself often inferred, and some were measured on another shell, as Ga's and Ge's 3d. As a test of the frozen core, HSE06's shifts between gas molecules were set against all-electron ΔSCF in PySCF: F 1s was, on average over 9 shifts, 0.05 eV (3%) off, mostly too large. Each value is one atom's, in one small model, and atoms of one bonding differ by a few tenths of an eV in a glass. The core is frozen but for the hole."], "members": [{"member": "a dangling bond on Si, backed by two Si and one O, with F (built at H102), 0.2 Å into the Si from interface 1: F290, added, with bonds to one Si", "HSE06": 685.12, "r²SCAN": 685.5, "PBEsol": 685.57}, {"member": "a dangling bond on Si, backed by two Si and one O, with F (built at H114), 0.1 Å into the amorphous SiO₂ from interface 4: F290, added, with bonds to one Si", "HSE06": 685.35, "r²SCAN": 685.7, "PBEsol": 685.77}], "agreement": {"margin": 0.1, "all methods": {"on_each_member's_sign": {"agree": 2, "disagree": 0}, "on_each_pair's_order": {"agree": 1, "disagree": 0}}, "r²SCAN against HSE06": {"on_each_member's_sign": {"agree": 2, "disagree": 0}, "on_each_pair's_order": {"agree": 1, "disagree": 0}, "mean_difference": 0.365, "mean_absolute_difference_as_percent_of_the_mean_size": 0.1, "mean_absolute_difference_in_changes_between_members_as_percent_of_their_mean_size": 13.0}, "PBEsol against HSE06": {"on_each_member's_sign": {"agree": 2, "disagree": 0}, "on_each_pair's_order": {"agree": 1, "disagree": 0}, "mean_difference": 0.435, "mean_absolute_difference_as_percent_of_the_mean_size": 0.1, "mean_absolute_difference_in_changes_between_members_as_percent_of_their_mean_size": 13.0}}}, {"quantity": "the change that the defect makes in an atom's O 1s binding energy, in eV, with the defect in charge 0", "methods_and_checks": ["XPS binding energies by ΔSCF in VASP 6.6.1, with plane waves to 420 eV and PAW potentials, in the screened hybrid HSE06, the meta-GGA r²SCAN and the GGA PBEsol, each self-consistent. A binding energy is the total energy with one core electron taken from one atom, less the ground state's, with the atoms held. The valence electrons relax about the hole. The hole is spherical and has no spin, and the other core electrons are frozen, so there are no multiplets, spin–orbit splittings, satellites or widths. The structures were relaxed beforehand in our DFT code's HSE06. The runs have the one k-point (¼, ¼, ¼). The electron leaves the cell, and the hole's periodic images are removed by this study's own solution of Komsa and Pasquarello's model, with the layers' calculated optical permittivities. That leaves a lone hole at its nearest interface, with the thick layer on each side going on for ever, and with any layer of under 8.5 Å between them as it is. No layer has free carriers. The defect has the lowest form that a search found near its site, from starts that were built by rule or proposed by learned potentials. It's named as it was built, and its bonds show what it became. Only a few of the added and near atoms have a hole. Most near ones were picked for a bond to an added atom or for the largest change of their potential in our DFT code, so they aren't typical. Each charge has the spin that a search for lower electronic states found in our DFT code, and keeps it with the hole. Of the charges that stayed at the defect, those given are up to three that HSE06 has lowest as the Fermi level crosses the gap of Si, with the one at its top, and the neutral one of a bare O vacancy. None under −4 was tried, and those over +4 only for some impurities and added protons. The defect's own images are removed by that model too, with static permittivities, and its cell is lined up with the clean stack at the far atoms. Each binding energy is calculated as a difference from the same line in a gas, and put on an absolute scale by the measured O 1s at 539.9 eV in H₂O (as given in Huang, J. Chem. Theory Comput., 20, 7990, 2024). A shift uses no measured value. The valence edge of Si is its bulk's, at the layer's middle in the clean stack, in each functional's own bands, and a crystal's includes spin–orbit coupling. Its distance from this cell's last filled level is our DFT code's, with r²SCAN's for PBEsol. A measurement from the Fermi level is higher by that level's height over the edge. Against measurements, this study's HSE06 values (r²SCAN's at metals) were off on average by 0.32 eV (28.4%) in 55 shifts of atoms at interfaces or defects (with the right sign in 50 of the 51 of 0.3 eV or more), 0.33 eV (12.1%) in 16 shifts between layers (with the right sign in 16 of the 16 of 0.3 eV or more) and 0.42 eV (42% of a typical shift of 1 eV) in 38 lines counted from another element's or from a metal's Fermi level. Our marks are 25% with nine right signs in ten for each of the first two groups, and 0.5 eV for the third. By those, the first misses. Without GeO₂'s values, whose miss led us to change Ge's PAW file, the first group was 0.29 eV (26.6%) off, and the first misses. 49 more measured values have no calculated one. A measured peak's assignment to a bonding is itself often inferred, and some were measured on another shell, as Ga's and Ge's 3d. Of the shifts in the first two groups, O's 12 were 0.50 eV (32.1%) off. As a test of the frozen core, HSE06's shifts between gas molecules were set against all-electron ΔSCF in PySCF: O 1s was, on average over 15 shifts, 0.02 eV (1%) off. Each value is one atom's, in one small model, and atoms of one bonding differ by a few tenths of an eV in a glass. The core is frozen but for the hole."], "members": [{"member": "a dangling bond on Si, backed by two Si and one O, with F (built at H102), 0.2 Å into the Si from interface 1: O97, 2.1 Å from the defect's centre, with bonds to two Si", "HSE06": 0.18, "r²SCAN": 0.17, "PBEsol": 0.16}, {"member": "a dangling bond on Si, backed by two Si and one O, with F (built at H114), 0.1 Å into the amorphous SiO₂ from interface 4: O110, 2.0 Å from the defect's centre, with bonds to two Si", "HSE06": 0.16, "r²SCAN": 0.16, "PBEsol": 0.14}], "agreement": {"margin": 0.1, "all methods": {"on_each_member's_sign": {"agree": 2, "disagree": 0}, "on_each_pair's_order": {"agree": 0, "disagree": 0, "too_close_to_tell": 1}}, "r²SCAN against HSE06": {"on_each_member's_sign": {"agree": 2, "disagree": 0}, "on_each_pair's_order": {"agree": 0, "disagree": 0, "too_close_to_tell": 1}, "mean_difference": -0.005, "mean_absolute_difference_as_percent_of_the_mean_size": 2.9, "mean_absolute_difference_in_changes_between_members_as_percent_of_their_mean_size": null}, "PBEsol against HSE06": {"on_each_member's_sign": {"agree": 2, "disagree": 0}, "on_each_pair's_order": {"agree": 0, "disagree": 0, "too_close_to_tell": 1}, "mean_difference": -0.02, "mean_absolute_difference_as_percent_of_the_mean_size": 11.8, "mean_absolute_difference_in_changes_between_members_as_percent_of_their_mean_size": null}}}, {"quantity": "the change that the defect makes in an atom's Si 2p binding energy, in eV, with the defect in charge 0", "methods_and_checks": ["XPS binding energies by ΔSCF in VASP 6.6.1, with plane waves to 420 eV and PAW potentials, in the screened hybrid HSE06, the meta-GGA r²SCAN and the GGA PBEsol, each self-consistent. A binding energy is the total energy with one core electron taken from one atom, less the ground state's, with the atoms held. The valence electrons relax about the hole. The hole is spherical and has no spin, and the other core electrons are frozen, so there are no multiplets, spin–orbit splittings, satellites or widths. The structures were relaxed beforehand in our DFT code's HSE06. The runs have the one k-point (¼, ¼, ¼). The electron leaves the cell, and the hole's periodic images are removed by this study's own solution of Komsa and Pasquarello's model, with the layers' calculated optical permittivities. That leaves a lone hole at its nearest interface, with the thick layer on each side going on for ever, and with any layer of under 8.5 Å between them as it is. No layer has free carriers. The defect has the lowest form that a search found near its site, from starts that were built by rule or proposed by learned potentials. It's named as it was built, and its bonds show what it became. Only a few of the added and near atoms have a hole. Most near ones were picked for a bond to an added atom or for the largest change of their potential in our DFT code, so they aren't typical. Each charge has the spin that a search for lower electronic states found in our DFT code, and keeps it with the hole. Of the charges that stayed at the defect, those given are up to three that HSE06 has lowest as the Fermi level crosses the gap of Si, with the one at its top, and the neutral one of a bare O vacancy. None under −4 was tried, and those over +4 only for some impurities and added protons. The defect's own images are removed by that model too, with static permittivities, and its cell is lined up with the clean stack at the far atoms. Each binding energy is calculated as a difference from the same line in a gas, and put on an absolute scale by the measured Si 2p at 107.3 eV in SiH₄ (as given in Ozaki, arXiv:1607.05544, 2016). A shift uses no measured value. The valence edge of Si is its bulk's, at the layer's middle in the clean stack, in each functional's own bands, and a crystal's includes spin–orbit coupling. Its distance from this cell's last filled level is our DFT code's, with r²SCAN's for PBEsol. A measurement from the Fermi level is higher by that level's height over the edge. Against measurements, this study's HSE06 values (r²SCAN's at metals) were off on average by 0.32 eV (28.4%) in 55 shifts of atoms at interfaces or defects (with the right sign in 50 of the 51 of 0.3 eV or more), 0.33 eV (12.1%) in 16 shifts between layers (with the right sign in 16 of the 16 of 0.3 eV or more) and 0.42 eV (42% of a typical shift of 1 eV) in 38 lines counted from another element's or from a metal's Fermi level. Our marks are 25% with nine right signs in ten for each of the first two groups, and 0.5 eV for the third. By those, the first misses. Without GeO₂'s values, whose miss led us to change Ge's PAW file, the first group was 0.29 eV (26.6%) off, and the first misses. 49 more measured values have no calculated one. A measured peak's assignment to a bonding is itself often inferred, and some were measured on another shell, as Ga's and Ge's 3d. Of the shifts in the first two groups, Si's 36 were 0.20 eV (10.8%) off. As a test of the frozen core, HSE06's shifts between gas molecules were set against all-electron ΔSCF in PySCF: Si 2p was, on average over 5 shifts, 0.26 eV (12%) too large. Each value is one atom's, in one small model, and atoms of one bonding differ by a few tenths of an eV in a glass. The core is frozen but for the hole."], "members": [{"member": "a dangling bond on Si, backed by two Si and one O, with F (built at H102), 0.2 Å into the Si from interface 1: Si91, bonded to the added F, with bonds to two Si, one F and one O", "HSE06": 0.94, "r²SCAN": 0.92, "PBEsol": 0.86}, {"member": "a dangling bond on Si, backed by two Si and one O, with F (built at H114), 0.1 Å into the amorphous SiO₂ from interface 4: Si4, bonded to the added F, with bonds to two Si, one F and one O", "HSE06": 0.86, "r²SCAN": 0.84, "PBEsol": 0.77}], "agreement": {"margin": 0.1, "all methods": {"on_each_member's_sign": {"agree": 2, "disagree": 0}, "on_each_pair's_order": {"agree": 0, "disagree": 0, "too_close_to_tell": 1}}, "r²SCAN against HSE06": {"on_each_member's_sign": {"agree": 2, "disagree": 0}, "on_each_pair's_order": {"agree": 0, "disagree": 0, "too_close_to_tell": 1}, "mean_difference": -0.02, "mean_absolute_difference_as_percent_of_the_mean_size": 2.2, "mean_absolute_difference_in_changes_between_members_as_percent_of_their_mean_size": null}, "PBEsol against HSE06": {"on_each_member's_sign": {"agree": 2, "disagree": 0}, "on_each_pair's_order": {"agree": 0, "disagree": 0, "too_close_to_tell": 1}, "mean_difference": -0.085, "mean_absolute_difference_as_percent_of_the_mean_size": 9.4, "mean_absolute_difference_in_changes_between_members_as_percent_of_their_mean_size": null}}}]}